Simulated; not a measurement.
{"formula": "Zr3Zn", "space_group": "Pmma", "property": "Bader charges", "method": {"name": "r²SCAN, with Bader's analysis of the density", "program": "our DFT code", "known_error": "In our tests on over 100 crystals, our DFT code's and VASP's mean charges of an element differed by 0.01 e in the median, and by about 0.3 e at most, in perchlorates, where our DFT code's match a calculation with all the electrons."}, "notes": ["Sites are numbered by element in the order of the structure's list, and are given only where an element's atoms differ by 0.05 e or more.", "A Bader charge is not an oxidation state: in a salt it's usually smaller, and in an alloy it also counts how the atoms share the space.", "Our own script averages the atoms' charges, and gives any maximum of the density on a bond between two like atoms of a non-metal or metalloid to those atoms.", "Electrons between the atoms, as in an electride, count as an atom's unless the density has a maximum there."], "structure": {"cell": {"a": 4.593, "b": 3.746, "c": 9.684}, "sites": [["Zr", "2e", 0.25, 0, 0.1132], ["Zr", "2e", 0.25, 0, 0.6607], ["Zr", "2f", 0.25, 0.5, 0.3903], ["Zn", "2f", 0.25, 0.5, 0.8815]], "relaxed_in": "r²SCAN", "starting_structure": "a calculated one from the Alexandria database"}, "values": {"mean_charges_e": {"Zr": 0.41, "Zn": -1.23}, "charges_of_unlike_sites_e": {"Zr1": 0.84, "Zr2": 0.3, "Zr3": 0.09}, "mean_basin_volumes_Å3": {"Zr": 20.6, "Zn": 21.6}}, "ground_state": {"method": "r²SCAN", "program": "our DFT code", "energy_above_hull_meV_per_atom": 59, "magnetic_order": "none"}, "notes_on_the_results": {"notes": ["The remaining notes are on the crystal's structure and ground state.", "Started from a learned potential's guess instead, DFT relaxes the crystal into another form, with space group Pmma and 21.00 Å³ per atom, which is 11 meV per atom lower.", "Another structure of this formula, one built by analogy with a form of MgZr₃, in space group Pm-3m, lies 24 meV per atom below the crystal."]}, "run_times": {"this_property": ["Our DFT code, r²SCAN single point with Bader charges (8 atoms, 560 k-points): 66 s on 4 vCPUs (Intel Xeon)."]}}